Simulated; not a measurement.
{"formula": "Pd2RuSe2", "space_group": "Ibam", "property": "relaxed structure and formation energy", "method": {"name": "r²SCAN", "program": "dft", "known_error": "On compounds other than oxides and halides in our tests, it missed measured formation enthalpies by 0.06 eV per atom and volumes by 1.6% on average. Its competing phases and elements may have used any of our builds. Put on one zero, their energies agreed within 0.13 meV per atom in nine of ten, but about one magnetic run in fifty ended in another state."}, "notes": ["A learned potential took the relaxation's first steps, and DFT finished it. No distortion of lower symmetry was looked for, except any that an order of spins or orbitals brings, so the crystal may be unstable against one.", "The hull is built from a list of measured and predicted phases of these elements, in the same method. Most of those were relaxed by a learned potential and then loosely by DFT, which in a few left the potential's cell as it was.", "In our tests the cohesive energies of 22 transition metals missed by 0.4 eV per atom on average, and a compound carries its elements' errors in proportion.", "The states at the Fermi level are averaged over about 0.1 eV.", "Our list of phases has no other structure of this formula, so none was compared."], "structure": {"cell": {"a": 5.989, "b": 10.552, "c": 5.381}, "sites": [["Pd", "8j", 0.1124, 0.3883, 0], ["Ru", "4a", 0, 0, 0.25], ["Se", "8j", 0.2099, 0.1487, 0]], "relaxed_in": "r²SCAN", "before_relaxation": {"source": "a calculated one from the Alexandria database", "space_group": "Ibam", "cell": {"a": 6.011, "b": 10.64, "c": 5.421}, "sites": [["Pd", "8j", 0.115, 0.3885, 0], ["Ru", "4a", 0, 0, 0.25], ["Se", "8j", 0.2099, 0.1499, 0]]}}, "values": {"formation_energy_eV_per_atom": -0.267, "energy_above_hull_meV_per_atom": 57, "cohesive_energy_eV_per_atom": 4.18, "band_gap_eV": 0.0, "states_at_fermi_level_per_eV_per_atom": 0.35, "unenhanced_sommerfeld_coefficient_mJ_per_K2_per_mol_of_atoms": 0.82, "density_g_per_cm3": 9.22, "volume_Å3_per_atom": 17.0, "magnetic_order": "none", "dimensions_of_bonding": 3, "is_polar": false, "nearest_neighbours_Å": {"Ru–Se": 2.42, "Pd–Se": 2.44}, "neighbours": {"Pd": "5 Se (2 at 2.44 to 2.60 and 3 at 2.92 to 2.95 Å), 3 Pd (1 at 2.71 and 2 at 3.01 Å) and 2 Ru at 2.93 Å", "Ru": "4 Se at 2.42 Å, 2 Ru at 2.69 Å and 4 Pd at 2.93 Å [RuSe₄ tetrahedron, angles 99 to 117°]", "Se": "2 Ru at 2.42 Å and 5 Pd (2 at 2.44 to 2.60 and 3 at 2.92 to 2.95 Å)"}, "lowest_mixture_of_other_formulas": [{"formula": "Pd7Se4", "space_group": "P2_12_12", "share_of_atoms": 0.629, "formation_energy_eV_per_atom": -0.302, "structure_is_from": "the Materials Project"}, {"formula": "RuSe2", "space_group": "Pa-3", "share_of_atoms": 0.257, "formation_energy_eV_per_atom": -0.524, "structure_is_from": "the Materials Project"}, {"formula": "Ru", "share_of_atoms": 0.114}], "energy_above_that_mixture_meV_per_atom": 57}, "notes_on_the_results": {"notes": ["Through its 5 Se, Pd shares edges with 7 Pd and 2 Ru, and corners with 6 Pd (Pd–Se–Pd 112 to 172°) and 6 Ru. Through its 4 Se, Ru shares edges with 4 Pd and 2 Ru, and corners with 12 Pd.", "The formation energy is relative to fcc Pd (ferromagnetic in r²SCAN, unlike the real metal; the moments lower that metal by about 10 meV per Pd atom), hcp Ru and trigonal Se.", "The relaxed crystal is itself among the listed phases, one built by analogy with a form of FePd₂Se₂.", "No lower state came from starting with parallel or opposed spins."]}, "run_times": {"relaxation_and_ground_state": ["The learned potential PET-MAD, first guess at the structure, which DFT may not use (10 atoms): 12 s on 4 vCPUs (AMD EPYC).", "r²SCAN single point, 9 runs (10 atoms): from 12 s (200 k-points, light settings) to 30 s (200 k-points, spin-polarised, light settings) on 4 vCPUs (AMD EPYC), summing to 2.6 min.", "r²SCAN single point, 4 runs (20 atoms, spin-polarised, light settings): from 16 s (100 k-points) to 47 s (128 k-points) on 16 vCPUs (AMD EPYC), summing to 1.8 min.", "r²SCAN relaxation (10 atoms, 240 k-points, 6 steps): 14 s on 16 vCPUs (AMD EPYC).", "r²SCAN single point with band energies (10 atoms, 256 k-points, bands at 195 k-points): 14 s on 16 vCPUs (AMD EPYC).", "Together these used 48 vCPU-minutes."]}}